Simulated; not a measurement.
{"formula": "Ba4PtCuZn2", "space_group": "Amm2", "property": "magnetic ground state among collinear orders", "method": {"name": "r²SCAN+rVV10", "program": "dft", "known_error": "On metals with no moment on V to Ni or in an f shell in our tests, it told rightly whether a magnet has a net moment or is an antiferromagnet in 4 of 7, gave moments to 7 of 18 that have no magnetic order, and made weak magnets' moments several times too large. Its competing phases and elements may have used any of our builds. Put on one zero, their energies agreed within 0.13 meV per atom in nine of ten, but about one magnetic run in fifty ended in another state."}, "notes": ["The moments are spins alone, and a site's is that within a sphere whose radius is about 0.4 of its atom's shortest bond.", "A label such as Ba2 counts that element's sites, in the structure's order."], "structure": {"cell": {"a": 16.737, "b": 4.521, "c": 7.726}, "sites": [["Ba", "4c", 0.1256, 0, 0], ["Ba", "4c", 0.3718, 0, 0.3047], ["Pt", "2a", 0, 0, 0.6704], ["Cu", "2b", 0.5, 0, 0.6372], ["Zn", "2a", 0, 0, 0.3348], ["Zn", "2b", 0.5, 0, 0.9716]], "relaxed_in": "r²SCAN+rVV10", "starting_structure": "a calculated one from the Open Quantum Materials Database"}, "values": {"magnetic_order": "antiferromagnetic", "kind_of_order_is_decided_in_this_method": false, "net_moment_μB_per_formula_unit": 0.0, "site_moments_μB": {"Ba2": [0.01, -0.01], "Ba1": [0.01, -0.01], "Cu": [0.01, -0.01], "Zn2": [0.02, -0.02]}}, "ground_state": {"method": "r²SCAN+rVV10", "program": "dft", "energy_above_hull_meV_per_atom": 18}, "notes_on_the_results": {"notes": ["The crystal's relaxation began in space group P-6m2 with 8 atoms in the primitive cell, and didn't keep that symmetry.", "The magnetic order is undecided, since the lowest states are too close to rank with confidence. One of them has a net moment of 0.3 μB per formula unit, and the values are for another. Spins are opposed in all of the Zn2–Zn2 pairs at 4.48 Å and in none at 4.52 Å. Each spin is spread over several atoms or lies between them. The spin density's absolute value adds up to 1.21 μB per formula unit, and the moments within atomic spheres, without their signs, to 0.08. The state that counts as parallel spins has a net moment of 0.35 μB per formula unit, though part of that state's own spin density is opposed, so that its absolute value adds up to 1.06. DFT often gives a metal weak moments that the real one lacks, so this one's may not be real.", "This is the lowest state found from 11 collinear starts. With the two compared states relaxed and with the full k-points, this state lies 31 meV per magnetic atom below parallel spins. Most of the moment lies outside the spheres of the atoms that count as magnetic, so these energies aren't couplings between those atoms' spins. The atoms that count as magnetic here are half of the Zn.", "Its bands and formation energy have no values with spin–orbit coupling, since the run with it ended with other moments than the run without, which may or may not be the coupling's doing."]}}